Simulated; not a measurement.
{"formula": "YCo3C", "space_group": "Pm-3m", "property": "relaxed structure and formation energy", "method": {"name": "r²SCAN", "program": "dft", "known_error": "On magnetic metals in our tests, it missed measured formation enthalpies by 0.08 eV per atom and volumes by 2% on average. Its competing phases and elements may have used any of our builds. Put on one zero, their energies agreed within 0.13 meV per atom in nine of ten, but about one magnetic run in fifty ended in another state."}, "notes": ["A learned potential took the relaxation's first steps, and DFT finished it. No distortion of lower symmetry was looked for, except any that an order of spins or orbitals brings, so the crystal may be unstable against one.", "The hull is built from a list of measured and predicted phases of these elements, in the same method. Most of those were relaxed by a learned potential and then loosely by DFT, which in a few left the potential's cell as it was.", "In our tests the cohesive energies of 22 transition metals missed by 0.4 eV per atom on average, and a compound carries its elements' errors in proportion.", "The states at the Fermi level are averaged over about 0.1 eV.", "The formation energy is relative to hcp Y (ferromagnetic in r²SCAN, unlike the real metal; the moments lower that metal by about 40 meV per Y atom), ferromagnetic fcc Co (lower in r²SCAN than its usual form) and graphite.", "Our list of phases has no other structure of this formula, so none was compared.", "r²SCAN puts the magnetic metals Cr, Fe and Co too low in energy beside many of their compounds, so one that has been made can seem unstable, most of all where that element is among its competing phases. In our tests, the formation energies of CoSb, Co₂P, Zr₂Co, HfCo₂, FeGe, FeSi and Cr₃Si lay about 0.1 to 0.2 eV per atom above measured ones, but those of Pt's alloys with Cr or Fe (CrPt₃, FePt, FePt₃ and Fe₃Pt) lay about as far below.", "r²SCAN can give a metal moments that are too large, or that the real one lacks, and can choose the wrong order."], "values": {"formation_energy_eV_per_atom": -0.032, "energy_above_hull_meV_per_atom": 192, "cohesive_energy_eV_per_atom": 5.22, "band_gap_eV": 0.0, "states_at_fermi_level_per_eV_per_atom": 0.4, "unenhanced_sommerfeld_coefficient_mJ_per_K2_per_mol_of_atoms": 0.94, "density_g_per_cm3": 7.46, "volume_Å3_per_atom": 12.36, "magnetic_order": "ferromagnetic", "kind_of_order_is_decided_in_this_method": true, "net_moment_μB_per_formula_unit": 3.64, "dimensions_of_bonding": 3, "is_polar": false, "nearest_neighbours_Å": {"Co–C": 1.98, "Y–Co": 2.8}, "neighbours": {"Y": "12 Co at 2.80 Å [cuboctahedron]", "Co": "2 C at 1.98 Å (180° apart), 4 Y at 2.80 Å and 8 Co at 2.80 Å", "C": "6 Co at 1.98 Å [CCo₆ octahedron]"}, "shortest_distances_of_other_pairs_Å": {"Y–Y": 3.95}, "lowest_mixture_of_other_formulas": [{"formula": "YCo11", "space_group": "I4_1/amd", "share_of_atoms": 0.48, "formation_energy_eV_per_atom": -0.06, "structure_is_from": "our own calculations"}, {"formula": "YCoC", "space_group": "P4_2/mmc", "share_of_atoms": 0.36, "formation_energy_eV_per_atom": -0.37, "structure_is_from": "the Materials Project"}, {"formula": "YCoC2", "space_group": "Cc", "share_of_atoms": 0.16, "formation_energy_eV_per_atom": -0.387, "structure_is_by_analogy": true}], "energy_above_that_mixture_meV_per_atom": 192}, "structure": {"cell": {"a": 3.953}, "sites": [["Y", "1a", 0, 0, 0], ["Co", "3c", 0, 0.5, 0.5], ["C", "1b", 0.5, 0.5, 0.5]], "relaxed_in": "r²SCAN", "before_relaxation": {"source": "a calculated one from the Alexandria database", "space_group": "Pm-3m", "cell": {"a": 3.914}, "sites": [["Y", "1a", 0, 0, 0], ["Co", "3c", 0, 0.5, 0.5], ["C", "1b", 0.5, 0.5, 0.5]]}}, "notes_on_the_results": {"notes": ["The relaxed crystal is itself among the listed phases, one built by analogy with a form of ScCo₃C."]}, "run_times": {"relaxation_and_ground_state": ["The learned potential PET-OMat, first guess at the structure, which DFT may not use (5 atoms): 10 s on 4 vCPUs (AMD EPYC).", "r²SCAN single point, 12 runs: from 6 s (5 atoms, 500 k-points, light settings) to 26 s (10 atoms, 432 k-points, spin-polarised, light settings) on 4 vCPUs (Intel Xeon), summing to 2.6 min.", "r²SCAN single point, 4 runs (spin-polarised): from 6 s (10 atoms, 9×9×9 k-mesh) to 25 s (10 atoms, 810 k-points) on 16 vCPUs, summing to 58 s.", "r²SCAN relaxation (5 atoms, 686 k-points, spin-polarised, 6 steps): 23 s on 4 vCPUs (Intel Xeon).", "r²SCAN relaxation, 4 runs (spin-polarised): from 9 s (10 atoms, 7×7×7 k-mesh, 5 steps) to 22 s (20 atoms, 200 k-points, 6 steps) on 16 vCPUs, summing to 62 s.", "r²SCAN single point with band energies (5 atoms, 1,458 k-points, bands at 140 k-points, spin-polarised): 21 s on 4 vCPUs (Intel Xeon).", "Together these used 46 vCPU-minutes."]}}